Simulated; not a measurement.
{"formula": "Pr2WC2", "space_group": "P4_2/mnm", "property": "electric field gradients and quadrupole couplings", "method": {"name": "r²SCAN", "program": "our DFT code", "known_error": "In our tests on 74 crystals, 83 quadrupole couplings of various elements lay typically 10% from the measured ones, and within 25% four times in five, though small ones can be far off."}, "notes": ["The gradients are for atoms at rest. Vzz is the tensor's principal value of largest size. A site's number counts its element's sites in the structure's order.", "Spin–orbit coupling is left out, which can move the gradients at and beside W. In our tests it moved some heavy elements' by next to nothing, and Bi's in Bi₂Se₃ by over half.", "We haven't compared a gradient at W with measurement, so the known error doesn't cover it.", "In our tests on five metals of lanthanides with 4f in the core, each relaxed in both codes, our DFT code's and VASP's gradients at atoms other than the lanthanide and Pt differed by up to a quarter, and small ones and their asymmetries by more.", "The remaining notes are on the crystal's structure and ground state.", "Pr is calculated as trivalent, with its 4f electrons held in the core, so their moment and levels are left out. Its PAW file is pslibrary's, regenerated with an added f projector that was set by agreement with VASP.", "The ground state's values with spin–orbit coupling are our DFT code's without it, plus the changes that VASP finds in r²SCAN, since our DFT code can't add it with our PAW files that hold 4f electrons in the core."], "caution": "Some of these results are doubtful; see the notes after them.", "structure": {"cell": {"a": 5.835, "c": 10.541}, "sites": [["Pr", "8j", 0.1956, 0.1956, 0.3433], ["W", "4f", 0.177, 0.177, 0], ["C", "4c", 0, 0.5, 0], ["C", "4e", 0, 0, 0.1389]], "relaxed_in": "r²SCAN", "starting_structure": "a calculated one from the Materials Project"}, "values": {"sites": {"Pr": {"Vzz_1e21_V_per_m2": null}, "W": {"Vzz_1e21_V_per_m2": -20.8, "asymmetry": 0.46}, "C1": {"Vzz_1e21_V_per_m2": -2.83, "asymmetry": 0.56, "Vzz_axis": "at right angles to c"}, "C2": {"Vzz_1e21_V_per_m2": -0.47, "asymmetry": 0.67, "Vzz_axis": "along c"}}}, "ground_state": {"method": "r²SCAN", "program": "our DFT code", "energy_above_hull_meV_per_atom": 0, "magnetic_order_without_4f_moments": "none"}, "notes_on_the_results": {"notes": ["In 10²¹ V/m², Vzz comes out as −19.1 (asymmetry 0.29) at Pr. That isn't given as a value, since the 4f electrons are frozen as a round shell, which leaves out their own gradient.", "By Löwdin's projections, C1's p orbital along the axis of Vzz holds 1.24 electrons, and the two across it 1.06 each on average; C2's p orbital along the axis of Vzz holds 1.12 electrons, and the two across it 1.09 each on average. These counts move charge from anions to cations, so they compare only between sites with like neighbours, and to about 0.03 electron. In our tests an imbalance of under 0.2 electron followed the gradient poorly.", "At W, a coarser mesh of k-points may change the gradient by up to a quarter, or by 0.04 × 10²¹ V/m² where it is small."]}, "run_times": {"this_property": ["Our DFT code, r²SCAN single point with electric field gradients, 2 runs (20 atoms): 11 s (294 k-points) and 17 s (512 k-points) on 16 vCPUs (AMD EPYC).", "Our DFT code, r²SCAN single point (20 atoms, 294 k-points): 20 s on 16 vCPUs (AMD EPYC).", "Together these used 13 vCPU-minutes."]}}